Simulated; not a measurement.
{"compound": "Cr(C11H12O)(CO)3", "formula": "C14H12CrO4", "g_per_mol": 296.2, "ligands_with_charges_guessed_from_their_bond_lengths": {"C11H12O": "C=C(C)C1Cc2ccccc2O1, bound by 6 C", "CO": "[C-]#[O+], bound by 1 C"}, "crystal": "The start is a measured structure (at 173 K, Stephen C. Pelly et al., 2007, doi:10.1021/jo062447h; COD 4022796). As it's used here, it's in P4_32_12 and is made of molecules, with 8 C14H12CrO4 in a primitive cell.", "method": "Plane-wave PAW DFT in VASP 6.6.1, at 520 eV, without spin–orbit coupling. rev-vdW-DF2 relaxed the crystal, with its cell and in its starting symmetry unless a mode at Γ proved clearly unstable, and the free molecule. r²SCAN-D4, r²SCAN+rVV10 and, in all but the dearest crystals, PBE0-D4 are single points on those structures. The compound is taken to stay this crystal and to evaporate whole: melting, other crystal forms, the loss of a ligand and decomposition weren't calculated, so a value doesn't show that it can be sublimed. Each molecule is in a cube that keeps it over 9 Å from its images, with a dipole correction. The crystal's k-mesh is 2×2×1 for its energies, in a primitive cell of 8.3×8.3×36.7 Å, and repeats over at least 10.5 Å for its relaxation. PBE0's exact exchange is cut off at 7 Å in both phases. No larger or smaller molecule was tried in the vapour. Its vibrations weren't calculated, so it has no vapour pressure, and the crystal's stability is untested.", "known_errors": ["In a check against measurements, rev-vdW-DF2 met our marks for enthalpies and temperatures, but missed our mark for changes between like compounds. They're mostly halides, carbonyls, cyclopentadienyls and β-diketonates, with no amide or alkoxide. Some vibrations, single points and gases' shapes were redone after its first scores.", "On 69 measured crystals the enthalpy's mean error was 13% in rev-vdW-DF2, 13% in r²SCAN-D4, 19% in r²SCAN+rVV10 and 11% in PBE0-D4, with biases of +8%, +3%, +17% and +3%. Part of that is the measurements', as two of one compound differ by 13% on average, in the 39 that have several. In rev-vdW-DF2 the change between 92 like pairs was off by 14 kJ/mol (81% of its mean size), with the right sign in 40 of the 53 changes of 10 kJ/mol or more.", "On 29, the kelvins at which a measured pressure is reached were off by 8%, 12%, 8% and 12%, in that order of methods, and the pressures by a mean 1.0, 1.6, 1.0 and 1.7 powers of ten. For the 16 metal-organics, hypothetical packings included, log10 of the calculated pressure over the measured one averaged +1.2, +1.9, +0.1 and +2.4, and 9 M(acac)3's entropies of sublimation were 12 to 20% too high, which r²SCAN+rVV10's high enthalpies offset.", "Hypothetical packings were off by 24% in 25 enthalpies and 15% in 6 temperatures, in rev-vdW-DF2. The worst temperature, ZrBr4's, was off by -44%.", "A second DFT program, our DFT code, repeated 44 early crystals' static energies on the same structures. It differed by a mean 1.5% in r²SCAN+rVV10, but was always lower in rev-vdW-DF2: by 4 to 7% for compounds with carbon, and by up to 18% for halides.", "In small crystals, 680 eV (six tested) or finer grids (five) moved the static energies by 0.6% at most. Another 3 Å on the least vacuum and the mesh's least repeat (eleven) moved them by up to 0.3%, or 2% in SbI3. A larger cell for the vibrations moved six crystals' entropies by up to 1.6%, and their lowest optical modes by up to 7%, but in 39 whose first cell had forces of over 0.04 eV/Å it moved the entropy by up to 6%, and in 17 of those a low mode by 10 to 58%. ", "For a random 30 early molecules of over 35 atoms, a longer search of the gas's shapes, from another seed, gained at most 0.6 kJ/mol (0.3% of the static energy). "], "spin": {"net_unpaired_electrons": "0", "about": "No other spin of the crystal's own molecule was calculated."}, "sublimation": [{"change": "Cr(C11H12O)(CO)3, crystal → Cr(C11H12O)(CO)3, gas", "static_energy_kJ_per_mol": {"rev-vdW-DF2": 123.9, "r²SCAN-D4": 117.4, "r²SCAN+rVV10": 130.8, "PBE0-D4": 114.3, "range": "16.5 kJ/mol, 14% of their mean size"}, "enthalpy_at_298_K_kJ_per_mol_guessed_as_2RT_less": {"rev-vdW-DF2": 118.9, "r²SCAN-D4": 112.5, "r²SCAN+rVV10": 125.8, "PBE0-D4": 109.3, "range": "16.5 kJ/mol, 14% of their mean size"}}], "parts_of_the_first_static_energy_kJ_per_mol": {"parting_the_rigid_molecules_in_rev-vdW-DF2": 128.4, "their_relaxing_in_the_gas_in_rev-vdW-DF2": -4.6, "the_D4_term_of_r²SCAN-D4": 65.4, "the_D4_term_of_PBE0-D4": 108.5}, "in_rev-vdW-DF2": {"mean_bonds_Å": {"measured": {"Cr–C": 2.098}, "relaxed_crystal": {"Cr–C": 2.097}, "gas": {"Cr–C": 2.09}}, "crystal": {"density_g_per_cm3": 1.558, "short_contacts_between_molecules_Å": {"O···H": 2.25, "C···H": 2.74, "C···C": 3.37, "Cr···C": 4.24}, "space_group": "P4_32_12", "hall_symbol": "P 4nw 2abw", "cell_Å_and_degrees": [8.295, 8.295, 36.723, 90.0, 90.0, 90.0], "fractional_sites": "Cr 0.2625 0.7542 0.0494; O 0.2174 0.3960 0.0502; O 0.6158 0.6899 0.0407; O 0.3205 0.7610 0.1299; O 0.0841 0.6632 0.9717; C 0.2345 0.5374 0.0502; C 0.4774 0.7170 0.0440; C 0.2952 0.7560 0.0984; C 0.0630 0.5972 0.8979; C 0.2105 0.6067 0.9125; C 0.3626 0.5730 0.8916; C 0.2380 0.6518 0.9516; C 0.3233 0.8151 0.9583; C 0.0481 0.9117 0.0550; C 0.1870 0.0101 0.0498; C 0.0081 0.7896 0.0297; C 0.2880 0.9869 0.0193; C 0.1080 0.7726 0.9987; C 0.2480 0.8660 0.9937; H 0.0470 0.5640 0.8694; H 0.9547 0.6224 0.9137; H 0.3333 0.5329 0.8639; H 0.4348 0.4778 0.9048; H 0.4406 0.6808 0.8899; H 0.3083 0.5557 0.9655; H 0.4549 0.8012 0.9593; H 0.2933 0.9032 0.9367; H 0.9738 0.9253 0.0793; H 0.2199 0.1002 0.0700; H 0.9028 0.7133 0.0339; H 0.3980 0.0572 0.0162"}, "gas": {"Cr(C11H12O)(CO)3": {"search": "The learned potential OrbMol-v2 relaxed 40 shaken starts, with any groups turned, and no other isomer tried. DFT relaxed the shape that it has in the crystal's start, and the potential's lowest. They ended within 0.3 kJ/mol. One ring was then turned halfway to its next atom and it was relaxed again, which gained under 0.3 kJ/mol, if anything.", "ligand_atoms_at_bonding_distance": "Cr has 9 C", "dipole_D": 6.36, "structure_Å": "Cr 0.554 0.893 -0.742; O 0.260 -1.711 -2.207; O -1.520 2.068 -2.564; O 2.631 1.763 -2.726; O 0.273 -1.657 1.347; C 0.382 -0.690 -1.644; C -0.706 1.608 -1.857; C 1.820 1.416 -1.956; C -0.958 -3.407 3.106; C -1.696 -2.903 2.113; C -3.119 -3.309 1.847; C -1.172 -1.868 1.161; C -1.826 -0.465 1.308; C 1.897 1.615 0.820; C 0.742 2.437 0.820; C 1.811 0.206 0.986; C -0.544 1.841 0.905; C 0.523 -0.340 1.154; C -0.652 0.446 1.086; H -1.375 -4.152 3.785; H 0.075 -3.098 3.263; H -3.448 -4.080 2.556; H -3.232 -3.706 0.823; H -3.808 -2.451 1.931; H -1.290 -2.220 0.118; H -2.643 -0.315 0.588; H -2.230 -0.330 2.328; H 2.876 2.070 0.668; H 0.838 3.510 0.660; H 2.693 -0.431 0.964; H -1.440 2.460 0.828"}}}, "run_times": ["r²SCAN single point on a molecule, to choose its spin, in VASP (31 atoms): 87 s on 16 vCPUs (Intel Xeon).", "rev-vdW-DF2 relaxation of a crystal and its cell in VASP (248 atoms): 5,191 s on 32 vCPUs (AMD EPYC).", "single points on a crystal, up to r²SCAN+rVV10, in VASP (248 atoms): 1,931 s on 32 vCPUs (AMD EPYC).", "single points on a crystal, up to PBE0, in VASP (248 atoms): 16,665 s on 32 vCPUs (AMD EPYC).", "rev-vdW-DF2 single point on a molecule in its crystal's shape, in VASP (31 atoms): 150 s on 16 vCPUs (AMD EPYC).", "a search of a molecule's shapes, with the learned potential OrbMol-v2 (31 atoms): 169 s on 8 vCPUs (AMD EPYC).", "rev-vdW-DF2 relaxation of a molecule in VASP, 3 runs (31 atoms): 1,697 to 3,007 s each on 16 vCPUs (AMD EPYC).", "single points on a molecule, up to r²SCAN+rVV10, in VASP (31 atoms): 564 s on 16 vCPUs (AMD EPYC).", "single points on a molecule, up to PBE0, in VASP (31 atoms): 303 s on 16 vCPUs (AMD EPYC)."]}